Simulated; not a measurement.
{"formula": "Sb3Te2S2", "space_group": "C2/m", "property": "electric field gradients and quadrupole couplings", "method": {"name": "r²SCAN+rVV10", "program": "dft", "known_error": "In our tests on 74 crystals, 83 quadrupole couplings of various elements lay typically 10% from the measured ones, and within 25% four times in five, though small ones can be far off."}, "notes": ["The gradients are for atoms at rest. Vzz is the tensor's principal value of largest size. A coupling is the size of eQVzz/h, for the isotope's tabulated quadrupole moment Q (Stone, IAEA, INDC(NDS)-0833, 2021). A site's number counts its element's sites in the structure's order.", "Spin–orbit coupling is left out, which can move the gradients at and beside Sb and Te. In our tests it moved some heavy elements' by next to nothing, and Bi's in Bi₂Se₃ by over half."], "caution": "Some of these results are doubtful; see the notes after them.", "structure": {"cell": {"a": 14.147, "b": 4.415, "c": 6.873, "beta": 106.41}, "sites": [["Sb", "2a", 0, 0, 0], ["Sb", "4i", 0.2545, 0, 0.7504], ["Te", "4i", 0.3935, 0, 0.1741], ["S", "4i", 0.1521, 0, 0.3395]], "relaxed_in": "r²SCAN+rVV10", "starting_structure": "a calculated one from the Alexandria database"}, "values": {"sites": {"Sb1": {"Vzz_1e21_V_per_m2": 21.0, "asymmetry": 0.31, "Vzz_axis": "towards a neighbouring S", "isotope": "121Sb", "quadrupole_coupling_size_MHz": 275, "highest_NQR_line_MHz": 81.0}, "Sb2": {"Vzz_1e21_V_per_m2": -12.7, "asymmetry": 0.07, "Vzz_axis": "at 54° to its shortest bond (to S)", "isotope": "121Sb", "quadrupole_coupling_size_MHz": 167, "highest_NQR_line_MHz": 50.0}, "Te": {"Vzz_1e21_V_per_m2": -9.26, "asymmetry": 0.04}, "S": {"Vzz_1e21_V_per_m2": -6.73, "asymmetry": 0.12, "isotope": "33S", "quadrupole_coupling_size_MHz": 11.3, "highest_NQR_line_MHz": 5.66}}}, "ground_state": {"method": "r²SCAN+rVV10", "program": "dft", "energy_above_hull_meV_per_atom": 119, "magnetic_order": "none"}, "notes_on_the_results": {"notes": ["By Löwdin's projections, Sb1's p orbital along the axis of Vzz holds 0.74 electrons, and the two across it 0.99 each on average; Sb2's p orbital along the axis of Vzz holds 0.95 electrons, and the two across it 0.82 each on average. These counts move charge from anions to cations, so they compare only between sites with like neighbours, and to about 0.03 electron. In our tests such counts followed large changes of a gradient, but not always those of about 10%.", "At Te and S, a coarser mesh of k-points may change the gradient by up to a quarter, or by 0.04 × 10²¹ V/m² where it is small."]}, "run_times": {"this_property": ["r²SCAN+rVV10 single point with electric field gradients, 2 runs (7 atoms): 16 s (1,024 k-points) and 27 s (1,920 k-points) on 16 vCPUs (AMD EPYC).", "r²SCAN+rVV10 single point (7 atoms, 432 k-points): 14 s on 16 vCPUs (AMD EPYC).", "Together these used 15 vCPU-minutes."]}}